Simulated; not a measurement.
{"formula": "Ag5(PO4)Se", "space_group": "P4/nmm", "property": "point defect", "of": {"defect": "F on O's site"}, "method": {"name": "r²SCAN supercell at one k-point, searched from several starting structures in PBEsol, corrected for its size, and set against HSE06's band edges", "program": "VASP 6.6.1, with our DFT code for the band edges and the permittivity, and pydefect 0.10.1 for the correction"}, "notes": ["Charges from +1 to −1 were calculated, in a supercell of 66 atoms whose images lie 9.7 Å apart. There, at one mean-value k-point, away from Γ, VASP relaxed ten defect structures with PBEsol, and then, with r²SCAN, the best at each charge that the defect held. A relaxation stops, often at its first step in the second functional, once it is predicted to gain under 4 meV more in the first or 8 meV in the second, and that gain is counted. One that runs out of steps may have up to 50 meV left. The size correction (after Kumagai and Oba) uses a static permittivity of 10.4 to 15.1 by axis.", "Only the nearest neighbours are listed, so longer bonds may be left out.", "The remaining notes are on the crystal's structure and ground state.", "r²SCAN puts Cu's and Ag's filled d levels too high, so such a compound's gap is typically 0.8 to 1.5 eV too narrow, and can close."], "caution": "Some of these results are doubtful; see the notes after them.", "structure": {"origin_choice": 2, "cell": {"a": 6.872, "c": 7.29}, "sites": [["Ag", "2c", 0.25, 0.25, 0.0308], ["Ag", "8j", 0.032, 0.032, 0.3053], ["P", "2a", 0.75, 0.25, 0], ["O", "8i", 0.25, 0.5656, 0.8775], ["Se", "2c", 0.25, 0.25, 0.5082]], "relaxed_in": "r²SCAN", "starting_structure": "a calculated one from the Materials Project"}, "values": {"host_band_gap_eV": 1.35, "stable_charges": [1, 0], "transition_levels": [{"charges": "+1/0", "above_valence_band_eV": 1.33, "below_conduction_band_eV": 0.02, "kind": "shallow donor"}], "formation_energy_with_fermi_level_at_valence_band_top_eV": {"+1": -0.4, "0": 0.93}, "formation_energy_with_fermi_level_in_mid_gap_eV": 0.27, "growth_for_these_energies": {"favours_the_defect": "most", "chemical_potentials_from_elements_at_0_K_eV": {"F": -2.57, "O": -1.54}, "in_equilibrium_with": ["elemental Ag", "solid Ag₂Se from the Materials Project", "solid AgPO₂F₂ from the Materials Project"]}}, "ground_state": {"method": "r²SCAN", "program": "our DFT code", "energy_above_hull_meV_per_atom": 0, "magnetic_order": "none"}, "notes_on_the_results": {"notes": ["Aligned by the mean electrostatic potential, HSE06's valence-band top lies 0.53 eV below r²SCAN's, and its conduction-band bottom 0.22 eV above r²SCAN's, whose gap is 0.60 eV with the supercell's settings. Unless it is said below, a deep level stays put while those edges move, so its depth changes by that edge's shift.", "The level (+1/0) is shallow: no deeper state of its electron was found by a search that began in PBEsol, and a hydrogen-like model with a calculated band mass of 0.29 free-electron masses binds it by roughly 0.023 eV.", "At a charge of +1, it has 1 P at 1.61 Å, where O had 1 P at 1.55 Å.", "At a charge of −1 the extra electrons spread widely from each of the search's usual starting structures that settled in PBEsol, whose conduction band lies too low. So three distorted starting structures were relaxed again at a k-point where that band lies 0.50 eV higher. The lowest structure that kept those electrons localised was relaxed in r²SCAN at the usual k-point, and kept them there too.", "With the Fermi level at the valence-band top, the formation energy is 3.30 eV at a charge of −1. By these runs that charge is never stable, and in a larger cell the defect may not keep it.", "F₂ and O₂ are taken as no richer than at 1000 K and 1 bar, and all else is at 0 K. With the Fermi level less than 0.40 eV above the valence-band top its energy is below zero, so it would form until it had pushed the Fermi level back."], "on_the_method": {"known_error": "Twenty donors' levels were 0.15 eV from measured ones on average, but the seven deeper than 0.1 eV were 0.4 off and the worst 1.4; formation energies were 0.5 eV off for Schottky and Frenkel pairs, nearly all in halides, and a like calculation of neutral oxygen vacancies was 0.8 eV off."}}, "run_times": {"this_property": ["Our DFT code, r²SCAN single point (22 atoms, 36 k-points): 24 s on 4 vCPUs (Intel Xeon).", "Our DFT code, HSE06 single point with band energies (22 atoms, 54 k-points, bands at 1 k-point): 3.4 min on 16 vCPUs (Intel Xeon).", "Our DFT code, r²SCAN single point with band energies (22 atoms, 54 k-points, bands at 4 k-points): 37 s on 4 vCPUs (Intel Xeon).", "Our DFT code, r²SCAN DFPT Γ-point phonons, permittivity and Born charges with their ground state (22 atoms, 5×5×5 k-mesh, 8×8×8 k-mesh for the density and further k-points of its own for the field's response): 18 s on one H100 GPU.", "pydefect, finite-size charge corrections, 10 runs: 2 to 3 s each on 4 vCPUs, summing to 22 s.", "Its runs, timed or not, include those on the perfect crystal, and any on an element, but not those behind its hull of competing phases."]}}